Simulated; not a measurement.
{"formula": "Ca4UN4", "space_group": "C2/m", "property": "magnetic ground state among collinear orders", "method": {"name": "r²SCAN", "program": "dft", "known_error": "On compounds of Ce, Yb and the actinides in our tests, it told rightly whether a magnet has a net moment or is an antiferromagnet in 29 of 41, and gave moments to 30 of 43 that have no magnetic order. Its competing phases and elements may have used any of our builds. Put on one zero, their energies agreed within 0.13 meV per atom in nine of ten, but about one magnetic run in fifty ended in another state."}, "notes": ["The moments are spins alone, and a site's is that within a sphere whose radius is about 0.4 of its atom's shortest bond.", "A label such as N1 counts that element's sites, in the structure's order.", "The values with spin–orbit coupling rest on a further run, with no atom moved and the spins started along c. All the others leave it out. A small change in an actinide's spin doesn't show that the coupling matters little.", "A partly filled 5f shell has several states in r²SCAN, and a calculation can end in one that is up to 0.1 eV per atom above the lowest, with another gap and another ranking of the magnetic orders. In our tests against measurement, r²SCAN bound U₂N₃ too strongly, by 0.12 to 0.15 eV per atom, though it had UN's formation energy right.", "The moments on uranium are the spins alone, without the orbital moment, which opposes the spin and is usually as large or larger. The real moments on uranium, and their order, may be quite different, or they may vanish.", "The fillings of the 5f orbitals in these states weren't compared, so some of the difference between them may not be a coupling of the spins.", "r²SCAN puts the filled 5f levels of uranium too high and the empty ones too low, so the real gap may be much wider than r²SCAN's."], "caution": "Some of these results are doubtful; see the notes after them.", "values": {"magnetic_order": "antiferromagnetic", "kind_of_order_is_decided_in_this_method": true, "net_moment_μB_per_formula_unit": 0.0, "site_moments_μB": {"U": [0.91, -0.91], "N1": [0.04, -0.04, 0.0], "N2": [0.05, -0.05, 0.01, -0.01]}, "with_spin_orbit": {"sizes_of_spin_moments_μB": {"U": 0.83}}, "without_it_on_the_same_k_points": {"sizes_of_spin_moments_μB": {"U": 0.91}}, "list_of_orders_from_another_structure_or_filling": [{"order": "the ground state's order (spins opposed in half of the U–U pairs at 3.54 Å, 1/4 at 6.13 Å and 3/4 at 7.75 Å)", "energy_meV_per_magnetic_atom": -75}, {"order": "spins opposed in none of the U–U pairs at 3.54 Å, all at 6.13 Å and all at 7.75 Å", "energy_meV_per_magnetic_atom": -51}, {"order": "spins opposed in half of the U–U pairs at 3.54 Å, 3/4 at 6.13 Å and 1/4 at 7.75 Å (0.6 μB on U)", "energy_meV_per_magnetic_atom": -28}, {"order": "spins opposed in half of the U–U pairs at 3.54 Å, 3/4 at 6.13 Å and 3/4 at 7.75 Å (0.6 μB on U)", "energy_meV_per_magnetic_atom": -26}, {"order": "parallel spins (0.6 μB on U)", "energy_meV_per_magnetic_atom": 0}, {"order": "spins opposed in all of the U–U pairs at 3.54 Å, half at 6.13 Å and half at 7.75 Å (0.7 μB on U)", "energy_meV_per_magnetic_atom": 3.9}]}, "structure": {"cell": {"a": 11.684, "b": 3.551, "c": 8.6, "beta": 120.56}, "sites": [["Ca", "4i", 0.2043, 0, 0.81], ["Ca", "4i", 0.3856, 0, 0.6093], ["U", "2a", 0, 0, 0], ["N", "4i", 0.1884, 0, 0.2761], ["N", "4i", 0.4169, 0, 0.0892]], "relaxed_in": "r²SCAN", "starting_structure": "a calculated one from the Alexandria database"}, "ground_state": {"method": "r²SCAN", "program": "dft", "energy_above_hull_meV_per_atom": 26}, "notes_on_the_results": {"notes": ["By their coarse meshes of k-points, the list's energies can be several meV off.", "The runs in the list of orders had another structure, spin state or filling of the orbitals than the ground state, so their energies don't measure the coupling of its spins.", "Spins are opposed in half of the U–U pairs at 3.55 Å.", "This is the lowest state found from ten collinear starts. The list's distances and energies, per U, are from rougher runs with fewer k-points, on the structure to which parallel spins first relaxed. With the two compared states relaxed and with the full k-points, this state lies 40 meV per U below parallel spins. The list leaves out further states, from +1.6 up. In the list, the states at −51, −28, −26, 0 and +3.9 are metals.", "Parallel spins gain 93 meV per U when they are relaxed from the opposed order's symmetrised structure, with the net moment held at 2 μB in the primitive cell, instead of the 0.8 that they had reached freely. That shifts atoms by up to 0.05 Å, and the gain includes any tilts or other moves that come with it. The comparison of the orders is with that state.", "The ground state's band edges weren't searched for again with spin–orbit coupling, so its gap with that may be too wide."]}}